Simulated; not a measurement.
{"material": "ZrO2 with Gd on 6.25% of the cation sites, Ge on 3.12% of the cation sites and compensating vacancies on 1.56% of the O sites, stress-free", "series": ["Fluorite oxides with 2 Gd on cation sites, 1 Ge on cation sites and 1 anion vacancy, in a cell of 32 formula units, stress-free: the host changes", "ZrO2 with 2 X on cation sites, 1 Ge on cation sites and 1 anion vacancy, in a cell of 32 formula units, stress-free: the element X changes", "ZrO2 with 2 Gd on cation sites, 1 X on cation sites and 1 anion vacancy, in a cell of 32 formula units, stress-free: the element X changes", "ZrO2 with 2n Gd on cation sites, n Ge on cation sites and n anion vacancies, in a cell of 32 formula units, stress-free: the number n changes"], "method": "Plane-wave PAW DFT in our DFT code, with static nuclei, in a neutral periodic cell of 32 formula units, Zr29Gd2GeO63. Structures were searched with the learned potential PET-MAD, which also proposed the steps, and relaxed on r²SCAN+rVV10's forces at the k-point (¼, ¼, ¼). Values in r²SCAN, PBEsol and LDA are each relaxed again in that functional, on its own lattice, and HSE06's are single points on the r²SCAN+rVV10 structures. Energies, gaps and charges are taken on four k-points that include Γ, after a search for lower electronic states, which also tries spin in the main method, and in the others if the gap is narrow. A gap is between the last filled and the first empty level there, a defect's included. The smooth cutoff is centred at 570 eV, or 510 eV in HSE06. The cell's edges are free and its angles held, but for the monoclinic phase's own. The polar phase's long axis is a, its polar and spacer layers alternate along b, and its polar axis is c. Space groups are those of the pure oxides. Each phase was tested for a plateau by relaxing its atoms further, towards 0.001 eV/Å, and then its cell if they moved, and any fall of over 0.5 meV per formula unit was kept. The cations are in one fixed quasi-random arrangement. The 4f shell of Gd is held in the core. Coordinations are Hoppe's effective ones, with their weighted bond lengths. PET-MAD tried each compensating vacancy or guest anion on each site in turn, separately in each stress-free phase. The search for the tetragonal phase leans against forms in which Hf and Zr lose their eighth bond, and of two searches for a sevenfold phase, one that keeps it whole is preferred to one that half collapses. Two cells' levels are lined up by the mean electrostatic potential at their O atoms. There is no vibrational, surface or interface energy.", "known_errors": ["The checks against measurements give mean differences, for r²SCAN+rVV10 unless another method is named. Our marks were set beforehand. A value's is in brackets, and changes between compositions or stresses have to be within 50% of their size, with 80% going the right way.", "The polar phase's lattice constants, against measured ones of HfO2 with Ce, Y or Zr and of ZrO2: 0.6% off on 16 values (mark 1%). This met our marks.", "The HSE06 gap, against a film of Hf0.5Zr0.5O2: 6% too high on 1 value (mark 10%). This met our marks.", "The tetragonal phase's energy over the monoclinic's at 0 K, against the heats of that change in hot HfO2 and ZrO2: 28% too high on 2 values (mark 30%); the change is 98% off. This missed our marks.", "Whether the dopants with which one lab found a high remanent polarisation (Y, La, Sr, Ba, Nd, Sm and Er) favour polar over monoclinic HfO2, at 6.25%, more than those with a low one (Al, Ga, In, Mg, Co and Ni): 42 of 42 pairs go the right way. This met our marks. The order within either group wasn't tested.", "Which way HfO2's phases move with more Y, Sr, Ba, Mg or Ce, against experiment: 5 of 6 go the right way. This met our marks. The wrong one is Mg's.", "Other dopants weren't checked, nor the effects of vacancies or strain.", "VASP's r²SCAN+rVV10 differs by 6% on 23 energies (of 36 meV per formula unit on average).", "In undoped crystals, on 33 energies (of 47 meV per formula unit on average), the differences from the RPA are 6% for r²SCAN+rVV10, 33% for r²SCAN, 13% for PBEsol, 35% for LDA and 50% for HSE06.", "A doped cell's stress-free phases are searched twice, the second time harder. So a lower form may remain.", "Another quasi-random arrangement of the dopants changed 84 energies between phases by 24% on average, and 28 meV per formula unit at most."], "energy_over_the_polar_phase_meV_per_formula_unit": {"monoclinic (P2₁/c)": {"r²SCAN+rVV10": -18.4, "r²SCAN": -35.0, "PBEsol": -37.5, "LDA": -22.0, "HSE06": -48.6, "methods_agree_on_the_sign": "yes"}, "antipolar orthorhombic (Pbca)": {"r²SCAN+rVV10": -8.3, "r²SCAN": -2.9, "PBEsol": -5.5, "LDA": -6.1, "HSE06": 2.0, "methods_agree_on_the_sign": "too close to tell"}, "tetragonal (P4₂/nmc)": {"r²SCAN+rVV10": -30.8, "r²SCAN": -24.0, "PBEsol": -29.0, "LDA": -46.6, "HSE06": -22.7, "methods_agree_on_the_sign": "yes"}}, "lowest_of_these": {"r²SCAN+rVV10": "tetragonal", "r²SCAN": "monoclinic", "PBEsol": "monoclinic", "LDA": "tetragonal", "HSE06": "monoclinic"}, "r²SCAN+rVV10_over_the_polar_phase_in_two_other_quasi_random_arrangements_searched_once_meV_per_formula_unit": [{"monoclinic": -6.1, "antipolar": -6.5, "tetragonal": -26.1}, {"monoclinic": -23.4, "antipolar": -7.5, "tetragonal": -42.3}], "changes": {"from": "ZrO2, stress-free", "the monoclinic (P2₁/c) phase's energy over the polar phase's, in meV per formula unit": {"r²SCAN+rVV10": 15.8, "r²SCAN": 15.4, "PBEsol": 15.2, "LDA": 17.5, "HSE06": 14.1, "methods_agree_on_the_sign": "yes"}, "the antipolar orthorhombic (Pbca) phase's energy over the polar phase's, in meV per formula unit": {"r²SCAN+rVV10": 5.5, "r²SCAN": 7.1, "PBEsol": 5.7, "LDA": 7.1, "HSE06": 9.4, "methods_agree_on_the_sign": "yes"}, "the tetragonal (P4₂/nmc) phase's energy over the polar phase's, in meV per formula unit": {"r²SCAN+rVV10": -57.6, "r²SCAN": -54.4, "PBEsol": -55.0, "LDA": -56.7, "HSE06": -54.4, "methods_agree_on_the_sign": "yes"}, "the polar phase's gap, in eV": {"r²SCAN+rVV10": -0.3, "r²SCAN": -0.3, "PBEsol": -0.25, "LDA": -0.24, "HSE06": -0.31, "methods_agree_on_the_sign": "yes"}, "the polar phase's last filled and first empty levels, in eV": {"HSE06": [0.05, -0.26]}}, "phases": {"polar orthorhombic (Pca2₁)": {"search": "PET-MAD relaxed 91 starts, of which 91 kept this phase, and r²SCAN+rVV10 refined 14.", "r²SCAN+rVV10": {"a_b_c_A": [5.273, 5.086, 5.113], "volume_per_cation_site_A3": 34.28, "by_element": {"Gd": {"coordination": 6.8, "bond_A": 2.299, "bader_charge_e": 2.21}, "Zr": {"coordination": 6.5, "bond_A": 2.141, "bader_charge_e": 2.69}, "Ge": {"coordination": 4.0, "bond_A": 1.805, "bader_charge_e": 2.48}, "O": {"coordination": 3.2, "bond_A": 2.126, "bader_charge_e": -1.35}}, "mean_anion_shifts_from_fluorite_A": {"tetragonal_along_a": 0.332, "polar_along_c": 0.243, "antipolar_along_c": 0.228}, "rms_shift_from_the_pure_phase_A": 0.16}, "r²SCAN": {"a_b_c_A": [5.291, 5.097, 5.126]}, "PBEsol": {"a_b_c_A": [5.258, 5.075, 5.1]}, "LDA": {"a_b_c_A": [5.207, 5.04, 5.061]}, "gap_eV": {"r²SCAN+rVV10": 4.1, "r²SCAN": 4.1, "PBEsol": 3.62, "LDA": 3.66, "HSE06": 5.21}, "lowest_sites_found": [{"what": "anion vacancy", "bonded_sites": ["Ge", "Zr", "Zr"], "nearest_dopant_A": 2.1}]}, "monoclinic (P2₁/c)": {"search": "PET-MAD relaxed 91 starts, of which 91 kept this phase, and r²SCAN+rVV10 refined 18.", "r²SCAN+rVV10": {"a_b_c_A": [5.318, 5.165, 5.236], "angles_deg": [90.0, 90.0, 99.3], "volume_per_cation_site_A3": 35.49, "by_element": {"Gd": {"coordination": 6.6, "bond_A": 2.289, "bader_charge_e": 2.2}, "Zr": {"coordination": 6.6, "bond_A": 2.139, "bader_charge_e": 2.68}, "Ge": {"coordination": 4.6, "bond_A": 1.855, "bader_charge_e": 2.46}, "O": {"coordination": 3.3, "bond_A": 2.13, "bader_charge_e": -1.34}}}, "r²SCAN": {"a_b_c_A": [5.354, 5.188, 5.233], "angles_deg": [90.0, 90.0, 99.5]}, "PBEsol": {"a_b_c_A": [5.317, 5.162, 5.22], "angles_deg": [90.0, 90.0, 99.7]}, "LDA": {"a_b_c_A": [5.261, 5.118, 5.188], "angles_deg": [90.0, 90.0, 99.6]}, "gap_eV": {"r²SCAN+rVV10": 4.14, "r²SCAN": 4.14, "PBEsol": 3.52, "LDA": 3.54, "HSE06": 5.22}, "last_filled_and_first_empty_levels'_shifts_from_the_polar_phase_eV": {"HSE06": [-0.02, -0.01]}, "lowest_sites_found": [{"what": "anion vacancy", "bonded_sites": ["Ge", "Zr", "Zr"], "nearest_dopant_A": 2.1}]}, "antipolar orthorhombic (Pbca)": {"search": "PET-MAD relaxed 91 starts, of which 91 kept this phase, and r²SCAN+rVV10 refined 7.", "r²SCAN+rVV10": {"a_b_c_A": [5.268, 5.06, 5.086], "volume_per_cation_site_A3": 33.89, "by_element": {"Gd": {"coordination": 6.8, "bond_A": 2.302, "bader_charge_e": 2.21}, "Zr": {"coordination": 6.6, "bond_A": 2.143, "bader_charge_e": 2.68}, "Ge": {"coordination": 5.7, "bond_A": 1.921, "bader_charge_e": 2.52}, "O": {"coordination": 3.3, "bond_A": 2.136, "bader_charge_e": -1.34}}}, "r²SCAN": {"a_b_c_A": [5.278, 5.073, 5.101]}, "PBEsol": {"a_b_c_A": [5.256, 5.05, 5.076]}, "LDA": {"a_b_c_A": [5.217, 5.013, 5.034]}, "gap_eV": {"r²SCAN+rVV10": 4.06, "r²SCAN": 4.08, "PBEsol": 3.57, "LDA": 3.57, "HSE06": 5.18}, "last_filled_and_first_empty_levels'_shifts_from_the_polar_phase_eV": {"HSE06": [-0.14, -0.17]}, "lowest_sites_found": [{"what": "anion vacancy", "bonded_sites": ["Ge", "Zr", "Zr", "Zr"], "nearest_dopant_A": 2.2}]}, "tetragonal (P4₂/nmc)": {"search": "PET-MAD relaxed 107 starts, of which 107 kept this phase, and r²SCAN+rVV10 refined 18.", "r²SCAN+rVV10": {"a_b_c_A": [5.106, 5.175, 5.106], "volume_per_cation_site_A3": 33.73, "by_element": {"Gd": {"coordination": 7.9, "bond_A": 2.348, "bader_charge_e": 2.23}, "Zr": {"coordination": 6.7, "bond_A": 2.153, "bader_charge_e": 2.69}, "Ge": {"coordination": 4.0, "bond_A": 1.786, "bader_charge_e": 2.49}, "O": {"coordination": 3.3, "bond_A": 2.14, "bader_charge_e": -1.35}}, "rms_shift_from_the_pure_phase_A": 0.18, "share_of_Hf_and_Zr_with_eight_bonds_of_those_that_vacancies_allow": 0.99}, "r²SCAN": {"a_b_c_A": [5.116, 5.2, 5.116]}, "PBEsol": {"a_b_c_A": [5.094, 5.154, 5.094]}, "LDA": {"a_b_c_A": [5.057, 5.096, 5.057]}, "gap_eV": {"r²SCAN+rVV10": 4.56, "r²SCAN": 4.57, "PBEsol": 4.06, "LDA": 4.07, "HSE06": 5.69}, "last_filled_and_first_empty_levels'_shifts_from_the_polar_phase_eV": {"HSE06": [-0.17, 0.31]}, "lowest_sites_found": [{"what": "anion vacancy", "bonded_sites": ["Zr", "Zr", "Zr", "Zr"], "nearest_dopant_A": 4.0}]}, "non-polar orthorhombic (Pbcn)": {"search": "PET-MAD relaxed 147 starts, of which 0 kept this phase, and r²SCAN+rVV10 refined 2.", "not_found": "In r²SCAN+rVV10 it relaxed to a structure nearer to the tetragonal phase. It ended 0.24 Å rms from the pure tetragonal phase, with 1 atom over 0.7 Å from its sites, and 12% of the way to the polar phase. That end lies at +7.9 meV per formula unit from the polar phase."}}, "r²SCAN+rVV10_structure_of_the_polar_phase": {"cell_A": [[10.545, 0.0, 0.0], [0.0, 10.172, 0.0], [0.0, 0.0, 10.226]], "fractional_positions": {"Gd": "0.0099 0.0086 0.0027; 0.5104 0.5049 0.4976", "Zr": "0.0156 0.0041 0.5056; 0.9825 0.2360 0.2655; 0.9877 0.2416 0.7459; 0.0062 0.5097 0.9942; 0.0137 0.5116 0.4997; 0.9873 0.7434 0.2593; 0.9825 0.7417 0.7497; 0.2348 0.0091 0.2497; 0.2356 0.0073 0.7526; 0.2637 0.2451 0.9951; 0.2641 0.2366 0.4961; 0.2363 0.5085 0.7515; 0.2701 0.7407 0.0040; 0.2611 0.7421 0.5007; 0.5147 0.0112 0.9970; 0.5127 0.0035 0.4991; 0.4859 0.2432 0.2480; 0.4844 0.2410 0.7478; 0.5171 0.5089 0.9979; 0.4904 0.7444 0.2472; 0.4829 0.7429 0.7485; 0.7325 0.0112 0.2485; 0.7346 0.0082 0.7489; 0.7673 0.2451 0.9973; 0.7630 0.2430 0.5035; 0.7401 0.5110 0.2460; 0.7337 0.5086 0.7484; 0.7666 0.7461 0.9976; 0.7614 0.7417 0.4985", "Ge": "0.2510 0.4988 0.2557", "O": "0.1343 0.1639 0.1370; 0.1151 0.1371 0.3819; 0.1354 0.1401 0.6263; 0.1227 0.1517 0.8726; 0.1616 0.4005 0.3721; 0.0761 0.4024 0.6630; 0.1753 0.4087 0.9270; 0.1469 0.5881 0.1456; 0.1085 0.6541 0.3917; 0.1339 0.6406 0.6335; 0.1120 0.6461 0.8866; 0.0783 0.8983 0.1848; 0.1836 0.9097 0.4310; 0.0682 0.9063 0.6784; 0.1900 0.9037 0.9248; 0.3824 0.1163 0.1242; 0.3640 0.0973 0.3751; 0.3829 0.1115 0.6213; 0.3676 0.1076 0.8741; 0.3214 0.3665 0.1668; 0.4163 0.3319 0.4127; 0.3215 0.3500 0.6630; 0.4280 0.3460 0.9197; 0.4027 0.6207 0.1173; 0.3490 0.6011 0.3577; 0.3767 0.6145 0.6281; 0.3637 0.6081 0.8752; 0.3204 0.8450 0.1773; 0.4336 0.8301 0.4296; 0.3194 0.8479 0.6736; 0.4326 0.8422 0.9270; 0.6350 0.1459 0.1230; 0.6102 0.1411 0.3740; 0.6340 0.1409 0.6241; 0.6138 0.1474 0.8750; 0.5805 0.4023 0.1708; 0.6878 0.3972 0.4095; 0.5757 0.4022 0.6851; 0.6866 0.4116 0.9301; 0.6448 0.6414 0.1234; 0.6232 0.6479 0.3678; 0.6363 0.6477 0.6286; 0.6146 0.6445 0.8751; 0.5680 0.9112 0.1746; 0.6799 0.9098 0.4265; 0.5659 0.9105 0.6784; 0.6804 0.9128 0.9270; 0.8749 0.1235 0.1361; 0.8655 0.1093 0.3779; 0.8858 0.1064 0.6265; 0.8580 0.1169 0.8715; 0.8715 0.3758 0.1632; 0.9324 0.3403 0.4329; 0.8214 0.3446 0.6738; 0.9344 0.3439 0.9178; 0.8966 0.6249 0.1215; 0.8663 0.6051 0.3747; 0.8839 0.6075 0.6234; 0.8654 0.6013 0.8747; 0.8226 0.8535 0.1716; 0.9265 0.8448 0.4264; 0.8172 0.8441 0.6727; 0.9231 0.8361 0.9140"}}, "run_times": ["one phase's search with PET-MAD, and its r²SCAN+rVV10 relaxations in our DFT code, 20 runs (95 atoms): 522 to 2,102 s each on 8 vCPUs (AMD EPYC, Intel Xeon).", "tighter r²SCAN+rVV10 relaxations of the phases in our DFT code, 12 runs (95 atoms): 47 to 293 s each on 8 vCPUs (AMD EPYC, Intel Xeon).", "r²SCAN+rVV10 single points in our DFT code, with a search for lower electronic states and Bader charges (95 atoms): 3,302 s on 8 vCPUs (Intel Xeon).", "the phases, bands and saddle relaxed again in r²SCAN, in our DFT code, with steps from PET-MAD (95 atoms): 1,577 s on 8 vCPUs (Intel Xeon).", "tighter r²SCAN relaxations of the phases in our DFT code (95 atoms): 420 s on 8 vCPUs (Intel Xeon).", "r²SCAN single points in our DFT code, with a search for lower electronic states (95 atoms): 1,114 s on 8 vCPUs (Intel Xeon).", "the phases, bands and saddle relaxed again in PBEsol, in our DFT code, with steps from PET-MAD (95 atoms): 1,346 s on 8 vCPUs (Intel Xeon).", "tighter PBEsol relaxations of the phases in our DFT code (95 atoms): 235 s on 8 vCPUs (Intel Xeon).", "PBEsol single points in our DFT code, with a search for lower electronic states (95 atoms): 586 s on 8 vCPUs (Intel Xeon).", "the phases, bands and saddle relaxed again in LDA, in our DFT code, with steps from PET-MAD (95 atoms): 1,719 s on 8 vCPUs (Intel Xeon).", "tighter LDA relaxations of the phases in our DFT code (95 atoms): 277 s on 8 vCPUs (Intel Xeon).", "LDA single points in our DFT code, with a search for lower electronic states (95 atoms): 561 s on 8 vCPUs (Intel Xeon).", "HSE06 single points in our DFT code, with a search for lower electronic states (95 atoms): 3,291 s on 16 vCPUs (Intel Xeon).", "r²SCAN+rVV10 single points in our DFT code, with a search for lower electronic states, 2 runs (95 atoms): 144 to 398 s each on 8 vCPUs (AMD EPYC, Intel Xeon).", "HSE06 single points in our DFT code, with a search for lower electronic states (95 atoms): 13 s on one H100."]}